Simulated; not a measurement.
{"formula": "YB3O6", "space_group": "Ibam", "property": "point defect", "of": {"defect": "interstitial Y"}, "method": {"name": "r²SCAN supercell at one k-point, searched from several starting structures in PBEsol, corrected for its size, and set against HSE06's band edges", "program": "VASP 6.6.1, with our DFT code for the band edges and the permittivity, and pydefect 0.10.1 for the correction"}, "notes": ["Charges from +3 to −3 were calculated, in a supercell of 80 atoms whose images lie 9.8 Å apart. There, at one mean-value k-point, away from Γ, VASP relaxed 16 defect structures with PBEsol, and then, with r²SCAN, the best at each charge that the defect held. A relaxation stops, often at its first step in the second functional, once it is predicted to gain under 4 meV more in the first or 8 meV in the second, and that gain is counted. One that runs out of steps may have up to 50 meV left. The size correction (after Kumagai and Oba) uses a static permittivity of 7.4 to 8.9 by axis.", "The remaining notes are on the crystal's structure and ground state.", "The gap in r²SCAN is typically 20 to 30% too narrow, by our tests."], "caution": "Some of these results are doubtful; see the notes after them.", "structure": {"cell": {"a": 6.062, "b": 8.327, "c": 7.759}, "sites": [["Y", "4a", 0, 0, 0.25], ["B", "4b", 0.5, 0, 0.25], ["B", "8j", 0.1199, 0.3142, 0], ["O", "8j", 0.0664, 0.1588, 0], ["O", "16k", 0.1529, 0.3997, 0.1519]], "relaxed_in": "r²SCAN", "starting_structure": "a calculated one from the Materials Project"}, "values": {"host_band_gap_eV": 6.93, "stable_charges": null, "transition_levels": [{"charges": "+3/+1", "above_valence_band_eV": 3.74, "below_conduction_band_eV": 3.19}, {"charges": "+1/0", "above_valence_band_eV": 5.08, "below_conduction_band_eV": 1.85}, {"charges": "0/-1", "above_valence_band_eV": null, "below_conduction_band_eV": null}, {"charges": "-1/-2", "above_valence_band_eV": null, "below_conduction_band_eV": null}, {"charges": "-2/-3", "above_valence_band_eV": 6.0, "below_conduction_band_eV": 0.93}], "formation_energy_with_fermi_level_at_valence_band_top_eV": {"+3": -4.17, "+2": 0.1, "+1": 3.31, "0": 8.4, "-1": null, "-2": 19.63, "-3": 25.63}, "formation_energy_with_fermi_level_in_mid_gap_eV": 6.23, "growth_for_these_energies": {"favours_the_defect": "most", "chemical_potentials_from_elements_at_0_K_eV": {"Y": -4.29}, "in_equilibrium_with": ["solid YBO₃ from the Materials Project", "solid YB₅O₉ from the Materials Project", "solid B₆O from the Materials Project"]}, "opposite_growth": {"chemical_potentials_from_elements_at_0_K_eV": {"Y": -8.84}, "in_equilibrium_with": ["O₂ gas at 1000 K and 1 bar", "solid YBO₃ from the Materials Project", "solid YB₅O₉ from the Materials Project"], "adds_to_formation_energy_eV": 4.55}, "unpaired_electrons": {"+3": 0, "+1": 0, "0": 1, "-1": 0, "-2": 1, "-3": 0}, "capture_of_a_carrier": {"charge_before": 0, "captures": "hole", "zero_phonon_line_eV": 5.08, "relaxation_energy_eV": 1.11, "mean_phonon_energy_meV": 69, "huang_rhys_factor": 16.1, "classical_barrier_to_nonradiative_capture_eV": 3.53, "emission_peak_if_radiative_eV": 3.97, "emission_width_at_300_K_eV": 0.7}}, "ground_state": {"method": "r²SCAN", "program": "our DFT code", "energy_above_hull_meV_per_atom": 0, "magnetic_order": "none"}, "notes_on_the_results": {"notes": ["Aligned by the mean electrostatic potential, HSE06's valence-band top lies 0.90 eV below r²SCAN's, and its conduction-band bottom 0.40 eV above r²SCAN's, whose gap is 5.63 eV with the supercell's settings. Unless it is said below, a deep level stays put while those edges move, so its depth changes by that edge's shift.", "The level (+3/+1) takes more than one electron at once (negative U), and there the charge +2 lies 0.52 eV higher.", "At a charge of +3, it has 9 O at 2.16 to 2.61 Å and 3 B at 2.47 to 2.62 Å, and 2 O atoms have moved 0.8 to 0.9 Å off their sites. At a charge of +1, it has 6 O at 2.08 to 2.33 Å, and 2 B atoms have moved 0.7 to 0.9 Å away from it. At a charge of 0, with one unpaired electron and 91% of the atoms' spin on two Y, it has 6 O at 2.16 to 2.35 Å and 1 B at 2.63 Å, and 2 B atoms have moved 0.7 to 0.9 Å away from it. At a charge of −2, with one unpaired electron and 72% of the atoms' spin on one Y and one B, it has 6 O at 2.14 to 2.49 Å and 4 B at 2.38 to 2.60 Å, and one B atom has moved 1.3 Å away from it. At a charge of −3, it has 7 O at 2.14 to 2.56 Å and 5 B at 2.27 to 2.61 Å, and one B atom has moved 1.4 Å away from it.", "From its element at 0 K, whatever else that would form, it costs 4.29 eV less.", "At a charge of 0 the defect can capture a hole from the valence-band top, which frees 5.08 eV. The atoms then move, by 3.9 amu^½ Å in mass-weighted distance, and give 1.11 eV to phonons, so the emission peaks at 3.97 eV. Of that relaxation, 0.46 eV is the correction for the cell's size, mostly for the ions' polarisation beyond it. The motion and its forces are only those within the cell. By the forces that set off that motion, the phonons' mean energy is 69 meV, and so the Huang–Rhys factor is 16. That makes the band 0.65 eV wide at half its height in the cold, and 0.70 eV at 300 K. The two states' parabolas cross 3.5 eV up, which is the classical barrier to capture without light. Any error in HSE06's gap passes into these energies. Stiff modes rule the phonons' mean energy, so the Huang–Rhys factor is a lower bound. The hole is taken from its band's edge, though by this method it first traps itself in this crystal, by 0.52 eV, which would lower the zero-phonon line by as much. In our tests in GaN, this method's emission peaks were 0.15 to 0.9 eV too low.", "The closed shell at a charge of −1 came out unstable beside a stable open one, from whose structure it wasn't started. So a lower form or spin of it may have been missed, and its energy and levels aren't settled.", "These numbers aren't settled, and are only for information. The charges that came out stable are +3, +1, 0, −2 and −3. With the Fermi level at the valence-band top, the formation energy came out at 15.46 eV at a charge of −1. Counted from the valence-band top, the runs put the level (0/−2) at 5.62 eV.", "O₂ is taken as no richer than at 1000 K and 1 bar, and all else is at 0 K. With the Fermi level less than 1.39 eV above the valence-band top its energy is below zero, so it would form until it had pushed the Fermi level back.", "The size correction reaches 2.6 eV, so the energy at a charge of +3 is less sure. Its structure at a charge of −1 isn't described here, and may differ by bonds that are broken or made. Each charge's spin was chosen at a k-point that splits degenerate levels, and in PBEsol unless another came close there, so a higher one may be the true one. Only its likeliest places were calculated, so a lower one may have been missed. Only the nearest neighbours are listed, so longer bonds may be left out. Where Y has a partly filled d shell, its levels are less sure, since r²SCAN misplaces such a shell. HSE06 often makes so wide a gap too narrow, by a few tenths of an eV or, in the widest, by over 2 eV, so levels may lie further from one edge or both than is given, and one just inside the true gap may be missed. The edges' error also passes into the formation energies of charged states, and of those with a shallow or localised carrier.", "Another form of this crystal is 1 meV per atom lower, so this one may be unstable to a distortion that this supercell can't hold.", "The remaining notes are on the crystal's structure and ground state.", "The crystal's relaxation began in space group C2/c with 20 atoms in the primitive cell, and ended within 0.03 Å of the higher symmetry of space group Ibam."], "on_the_method": {"known_error": "This sort of defect wasn't checked systematically, but donors' levels deeper than 0.1 eV were 0.4 eV from measured ones on average, and anion vacancies' 0.6 eV; formation energies were 0.5 eV off for Schottky and Frenkel pairs, nearly all in halides, and a like calculation of neutral oxygen vacancies was 0.8 eV off."}}, "run_times": {"this_property": ["Our DFT code, r²SCAN single point (20 atoms, 45 k-points): 13 s on 4 vCPUs (Intel Xeon).", "Our DFT code, r²SCAN single point (20 atoms, 6×6×6 k-mesh): 7 s on 16 vCPUs (AMD EPYC).", "Our DFT code, HSE06 single point with band energies (20 atoms, 3×3×3 k-mesh, bands at 1 k-point): 21 s on 16 vCPUs (AMD EPYC).", "Our DFT code, r²SCAN single point with band energies (20 atoms, 100 k-points, bands at 4 k-points): 10 s on 4 vCPUs (Intel Xeon).", "Our DFT code, r²SCAN DFPT Γ-point phonons, permittivity and Born charges with their ground state (20 atoms, 45 k-points, further k-points of its own for the field's response): 19 s on 16 vCPUs (AMD EPYC).", "pydefect, finite-size charge corrections, 25 runs: 2 to 3 s each on 4 vCPUs (AMD EPYC), summing to 70 s.", "Its runs, timed or not, include those on the perfect crystal, and any on an element, but not those behind its hull of competing phases."]}}